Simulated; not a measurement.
{"formula": "Ca5Au2Zn", "space_group": "I4/mcm", "property": "Mössbauer parameters", "of": {"nucleus": "197Au"}, "method": {"name": "r²SCAN", "program": "dft", "known_error": "Those of linear gold(I) were 11 to 38% too small, and those of square-planar gold(III) up to 1.9 mm/s off, most of all where the measured one is near zero."}, "notes": ["Spin–orbit coupling is left out, which can move the gradients at and beside Au. In our tests it moved some heavy elements' by next to nothing, and Bi's in Bi₂Se₃ by over half.", "The line was fitted to shifts from −1.47 to +2.45 mm/s, so one outside that range may be further off."], "values": {"sites": {"Au": {"isomer_shift_mm_per_s": null, "quadrupole_splitting_mm_per_s": -1.12, "Vzz_1e21_V_per_m2": -10.4, "asymmetry": 0.2, "Vzz_axis": "at right angles to c (towards a neighbouring Au)"}}}, "structure": {"cell": {"a": 7.944, "c": 14.471}, "sites": [["Ca", "4c", 0, 0, 0], ["Ca", "16l", 0.167, 0.667, 0.1418], ["Au", "8h", 0.3698, 0.8698, 0], ["Zn", "4a", 0, 0, 0.25]], "relaxed_in": "r²SCAN", "starting_structure": "a guess, made by putting other elements into a known structure and scaling its cell"}, "ground_state": {"method": "r²SCAN", "program": "dft", "energy_above_hull_meV_per_atom": 6, "magnetic_order": "none"}, "notes_on_the_results": {"notes": ["The parameters are for atoms at rest. Velocities are for the γ ray of 77.3 keV. The splitting has the sign of eQVzz, for the ground level's tabulated quadrupole moment Q of +547 mb (Stone, IAEA, INDC(NDS)-0833, 2021).", "At Au the isomer shift comes out as +7.05 mm/s.", "By Löwdin's projections in the DFT code, Au's d orbitals hold 9.69 electrons, and dxy + dx²−y² − (dxz + dyz)/2 − dz² is 0.00, with z along the axis of Vzz. These counts move charge from anions to cations, so they compare only between sites with like neighbours, and to about 0.03 electron. A positive imbalance makes Vzz more positive, but uneven p orbitals, which aren't counted, often outweigh it.", "The isomer shift is against a source in Pt, from the density at the nucleus by a straight line that is fitted to the measured shifts of 12 sites. It misses those by nearly a fifth of their range, so the shift isn't given as a value."]}, "run_times": {"this_property": ["r²SCAN single point with electric field gradients (16 atoms, 432 k-points): 93 s on 4 vCPUs (Intel Xeon).", "r²SCAN single point with electric field gradients on a coarser k-mesh as a check (16 atoms, 200 k-points): 60 s on 4 vCPUs (Intel Xeon).", "r²SCAN single point (16 atoms, 200 k-points): 56 s on 4 vCPUs (Intel Xeon).", "Together these used 14 vCPU-minutes."]}}